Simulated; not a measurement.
{"formula": "Bi8Se9", "space_group": "R-3m", "property": "dilute substitutional solute", "of": {"solute": "Cu"}, "method": {"name": "r²SCAN+rVV10 supercell, relaxed in a fixed cell and corrected for its strain", "program": "dft", "known_error": "In pure non-magnetic metals, plain r²SCAN missed 22 measured heats of solution by 0.13 eV on average and up to 0.5, 32 changes of volume by 0.6 Å³ and up to 3.8, with transition metals' the worst, and 18 bindings with a vacancy by 0.07 eV and up to 0.2, and all three heats at saturation were 0.3 to 0.7 eV too high; no compound was checked."}, "notes": ["One atom of Cu took the place of one of Bi or Se in a supercell of 136 atoms that repeats every 11.1 Å, and the atoms were relaxed in the fixed cell. Each of nine unlike sites was calculated.", "An element's sites are numbered in the order in which the structure lists them.", "The values leave out spin–orbit coupling."], "caution": "Some of these results are doubtful; see the notes after them.", "structure": {"cell": {"a": 4.19, "c": 99.802}, "sites": [["Bi", "6c", 0, 0, 0.1154], ["Bi", "6c", 0, 0, 0.1755], ["Bi", "6c", 0, 0, 0.3525], ["Bi", "6c", 0, 0, 0.4106], ["Se", "3a", 0, 0, 0], ["Se", "6c", 0, 0, 0.0621], ["Se", "6c", 0, 0, 0.2367], ["Se", "6c", 0, 0, 0.2989], ["Se", "6c", 0, 0, 0.4643]], "relaxed_in": "r²SCAN+rVV10", "starting_structure": "a calculated one from the Materials Project"}, "values": {"heat_of_solution_from_its_element_eV": null, "heat_of_solution_at_saturation_eV": null, "change_of_volume_Å3_per_solute_atom": null}, "ground_state": {"method": "r²SCAN+rVV10", "program": "dft", "energy_above_hull_meV_per_atom": 4, "magnetic_order": "none"}, "notes_on_the_results": {"notes": ["With the Cu on Bi4, a check fails. It seems to shift the Fermi level of so small a supercell, which can make its energy far too high. So the numbers below are only as calculated, and none counts as a value.", "Its heat of solution on Bi1 is 0.57 eV, counted from fcc Cu (space group Fm-3m). That is for the growth of the host that favours the solute most, with a chemical potential, counted from the element at 0 K, of 0.00 eV for Bi, in equilibrium with elemental Bi. The heat would be 0.61 eV on Bi4, 1.23 eV on Bi3, 1.64 eV on Se5, 1.71 eV on Bi2, 1.85 eV on Se3, 1.90 eV on Se2, 1.98 eV on Se4 and 2.07 eV on Se1, in the growth that favours each. None of the compounds of Cu that were calculated would form first in that growth, so the heat at saturation is the same. The higher the heat at saturation, the less dissolves.", "With the Cu on Bi1, relaxing moves the nearest atoms: 6 Se by between 0.10 Å inwards and 0.04 Å outwards. The Cu ends 1.15 Å off the site, and as nearest neighbours has 3 Se at 2.37 Å. By the cell's stress and the host's bulk modulus, each atom of Cu would shrink the crystal by 19.9 Å³, or 67% of a mean atom's volume. For the fixed cell's strain, 0.01 eV has been taken off its energy there. For a large misfit, larger cells changed the heats by up to 0.2 eV in our three tests, and may change them by more. The solute is set against the supercell relaxed without it, which lies 0.03 eV above the undistorted crystal. The Cu has next to no moment.", "On Bi3 the Cu would change the volume by −27.4 Å³, ends 1.07 Å off the site, and has 3 Se at 2.37 Å. On Se5 it would change the volume by −16.0 Å³, and has 6 Bi at 2.77 to 3.24 Å. On Bi2 it would change the volume by −11.3 Å³, and has 3 Bi at 2.63 to 2.67 Å.", "No site between the atoms was calculated. Each cell was relaxed again after the Cu had been pushed 0.3 Å off its place, so that no symmetry could hold it. That gained no more than 0.02 eV. A lower form may still have been missed. Zero-point motion and the entropy of vibrations are left out.", "Only the neutral solute was calculated. The host's bands only touch or overlap slightly, so the real crystal may have a gap, and a charged solute may then cost less.", "The remaining notes are on the crystal's structure and ground state.", "The ground state's bands, in r²SCAN+rVV10, touch or overlap only slightly, and that functional can close a real gap.", "Spin–orbit coupling takes the ground state's density of states at the Fermi level from 0.04 to 0.09 per eV per atom."]}, "run_times": {"this_property": ["Choice of a supercell: 2 s on 16 vCPUs (AMD EPYC).", "r²SCAN+rVV10 single point (17 atoms, 96 k-points): 29 s on 16 vCPUs (AMD EPYC).", "r²SCAN+rVV10 single point, 29 runs: from 28 s (17 atoms, 96 k-points) to 12 min (136 atoms, 12 k-points, spin-polarised) on 16 vCPUs (AMD EPYC), summing to 2.8 h.", "r²SCAN+rVV10 relaxation in a fixed cell, 31 runs (136 atoms, 4 k-points): from 2.2 min (6 steps) to 12 min (17 steps) on 16 vCPUs (AMD EPYC), summing to 3.1 h.", "Together these used 95 vCPU-hours.", "Its runs, timed or not, include those on the perfect crystal, but not any shared ones behind its elements' energies and its competing phases."]}}